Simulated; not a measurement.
{"formula": "NiS2", "space_group": "Pa-3", "property": "the band gap in LAK, TASK, mTASK or HLE17, semilocal stand-ins for a hybrid", "method": {"name": "a meta-GGA made for gaps, starting from the crystal as relaxed in r²SCAN", "program": "VASP 6.6.1", "settings": {"functional": "TASK"}, "run_in": "TASK", "in_general": "Each meta-GGA is self-consistent on the ground state's structure and magnetic order, without spin–orbit coupling. In our tests against measured gaps, mean errors for s–p semiconductors and wide-gap insulators were: TASK +0.1 and −0.5 eV, mTASK +0.4 and +0.5, LAK −0.2 and −2.4, HLE17 −0.3 and −1.7, and r²SCAN −0.6 and −2.5. All were low for oxides with empty d shells, and TASK averaged −0.7 in oxides and fluorides. VASP gives the levels, and our own scripts find the band edges. Any check in GPAW calls Libxc through a wrapper of our own for LAK and HLE17, and makes some of its PAW files afresh."}, "values": {"band_gap_in_TASK_in_eV": 0.46, "excess_of_the_least_direct_gap_over_the_band_gap_in_TASK_in_eV": 0.3}, "structure": {"cell": {"a": 5.695}, "sites": [["Ni", "4a", 0, 0, 0], ["S", "8c", 0.3953, 0.3953, 0.3953]], "relaxed_in": "r²SCAN", "starting_structure": "a measured one from the Crystallography Open Database"}, "notes_on_the_results": {"notes": ["Band gap in TASK, by VASP, on the structure and in the magnetic order that r²SCAN gave: 0.46 eV, indirect. The least direct gap is 0.76 eV. That is in the zone of the magnetic cell, which is twice as large as the crystal's primitive cell and folds its bands.", "Band gap in r²SCAN itself, by our DFT code in the ground state: 0.55 eV, indirect.", "Moments within atomic spheres in TASK: Ni 1.34 μB (r²SCAN has 1.30), S 0.05 to 0.16 μB (r²SCAN has 0.07)."]}, "run_times": {"this_calculation": ["VASP, TASK ground state and band-edge search, including its r²SCAN start (24 atoms, 4×4×4 k-mesh, spin-polarised): 86 min on 16 vCPUs (AMD EPYC)."]}}